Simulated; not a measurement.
{"formula": "Cd3O2Cl2", "space_group": "P2_1/c", "property": "dielectric response", "method": {"name": "r²SCAN perturbation theory, at 0 K", "program": "dft", "known_error": "In our tests against measurements, in r²SCAN, electronic permittivities of main-group and closed-shell compounds were typically 4% too high (65 crystals), and static ones under 20 were 4% off (85, mostly measured at room temperature)."}, "notes": ["The indices and the reflectance, at normal incidence, hold well below the gap and above the vibrations, and the polarisability is by Clausius and Mossotti's relation. A single permittivity is a mean over directions, and the single index and the reflectance follow from the mean electronic permittivity. The principal indices are listed lowest first, and the birefringence is their spread.", "Tensors have x along a and y in the plane of a and b, and a Born tensor is that of the atom at its site's listed position, with a row for each direction of the field. An element's sites are numbered in the structure's order.", "The listed frequencies are harmonic, at Γ and transverse, with each degenerate set given once. Stability away from Γ wasn't calculated.", "The remaining notes are on the crystal's structure and ground state.", "The gap of an oxide of Zn, Cd, In or tetravalent Sn in r²SCAN is often half the real one."], "values": {"static_permittivity": 12.3, "electronic_permittivity": 4.14, "ionic_permittivity": 8.16, "refractive_index": 2.03, "principal_refractive_indices": [2.008, 2.038, 2.058], "birefringence": 0.049, "reflectance_below_the_gap": 0.116, "electronic_polarisability_Å3_per_formula_unit": 15.8, "static_permittivity_tensor": [[14.5, 0, 0.4], [0, 11.8, 0], [0.4, 0, 10.6]], "electronic_permittivity_tensor": [[4.05, 0, 0.05], [0, 4.15, 0], [0.05, 0, 4.22]], "born_charges_e": [{"site": "Cd1", "mean": 2.36, "tensor": [[2.62, 0, 0.23], [0.03, 2.19, -0.2], [0.2, -0.18, 2.27]]}, {"site": "Cd2", "mean": 2.35, "tensor": [[2.1, -0.04, -0.06], [-0.02, 2.46, -0.13], [-0.05, -0.1, 2.49]]}, {"site": "O", "mean": -2.08, "tensor": [[-2.19, 0.06, 0.12], [0, -2.08, -0.13], [0.09, -0.16, -1.97]]}, {"site": "Cl", "mean": -1.45, "tensor": [[-1.23, 0.18, -0.18], [0.15, -1.48, -0.04], [-0.14, -0.11, -1.66]]}], "infrared_active_frequencies_cm-1": [38, 64, 71, 72, 93, 99, 99, 104, 125, 140, 142, 168, 169, 189, 195, 382, 384, 408, 451, 495, 508], "permittivity_that_each_adds": [0.19, 0.2, 0.01, 2.29, 0.02, 0.43, 0.61, 0.12, 0.27, 0.58, 1.09, 1.02, 0.09, 0.02, 0.04, 0.2, 0.25, 0.39, 0.06, 0.12, 0.16], "other_optical_frequencies_cm-1": [57, 65, 77, 115, 118, 123, 127, 142, 152, 162, 172, 205, 329, 356, 466, 469, 485, 489], "highest_polar_longitudinal_frequency_cm-1": 546}, "structure": {"cell": {"a": 6.403, "b": 6.725, "c": 6.69, "beta": 115.81}, "sites": [["Cd", "2a", 0, 0, 0], ["Cd", "4e", 0.4126, 0.1281, 0.7718], ["O", "4e", 0.3324, 0.1132, 0.0636], ["Cl", "4e", 0.1923, 0.6346, 0.9332]], "relaxed_in": "r²SCAN", "starting_structure": "a calculated one from the Materials Project"}, "ground_state": {"method": "r²SCAN", "program": "dft", "energy_above_hull_meV_per_atom": 0, "magnetic_order": "none"}, "notes_on_the_results": {"notes": ["Of the 8.16 that the ions add to the mean permittivity, 2.29 comes from the vibration at 72 cm⁻¹ (kinetic energy 61% Cl and 38% Cd), 1.09 from that at 142 cm⁻¹ (81% Cl and 19% Cd) and 1.02 from that at 168 cm⁻¹ (77% Cl and 23% Cd). The lowest vibration that adds 0.1 or more is at 38 cm⁻¹ (88% Cd), and adds 0.19. The polar vibrations' mean frequency, weighted by what each adds and taken over inverse squares, is 95 cm⁻¹.", "The lowest optical vibration's kinetic energy is 88% Cd, and the highest one's 89% O.", "The structure's symmetry forbids piezoelectricity."]}, "run_times": {"this_property": ["r²SCAN DFPT Γ-point phonons, permittivity and Born charges with their ground state (14 atoms, 60 k-points, further k-points of its own for the field's response): 1.9 min on 16 vCPUs (Intel Xeon)."]}}